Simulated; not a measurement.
{"formula": "Li2Ag2Au2InAl", "space_group": "P-4m2", "property": "relaxed structure and formation energy", "method": {"name": "r²SCAN", "program": "dft", "known_error": "On alloys and other crystals with few anions or none in our tests, it missed measured formation enthalpies by 0.05 eV per atom and volumes by 1.5% on average. Its competing phases and elements may have used any of our builds. Put on one zero, their energies agreed within 0.13 meV per atom in nine of ten, but about one magnetic run in fifty ended in another state."}, "notes": ["A learned potential took the relaxation's first steps, and DFT finished it. No distortion of lower symmetry was looked for, except any that an order of spins or orbitals brings, so the crystal may be unstable against one.", "The values with spin–orbit coupling rest on a further run, with no atom moved. All the others leave it out.", "The hull is built from a list of measured and predicted phases of these elements, in the same method. Most of those were relaxed by a learned potential and then loosely by DFT, which in a few left the potential's cell as it was.", "In our tests the cohesive energies of 22 transition metals missed by 0.4 eV per atom on average, and a compound carries its elements' errors in proportion.", "The states at the Fermi level are averaged over about 0.1 eV.", "A label such as Li1 counts that element's sites, in the structure's order.", "Our list of phases has no other structure of this formula, so none was compared."], "values": {"formation_energy_eV_per_atom": -0.39, "energy_above_hull_meV_per_atom": 3, "cohesive_energy_eV_per_atom": 3.11, "band_gap_eV": 0.0, "states_at_fermi_level_per_eV_per_atom": 0.26, "unenhanced_sommerfeld_coefficient_mJ_per_K2_per_mol_of_atoms": 0.61, "density_g_per_cm3": 9.68, "volume_Å3_per_atom": 16.42, "magnetic_order": "none", "formation_energy_with_spin_orbit_eV_per_atom": -0.398, "band_gap_with_spin_orbit_eV": 0.0, "states_at_fermi_level_with_spin_orbit_per_eV_per_atom": 0.26, "dimensions_of_bonding": 3, "is_polar": false, "nearest_neighbours_Å": {"Au–Al": 2.67, "Li–Au": 2.67, "Li–Ag": 2.7, "Ag–In": 2.86}, "neighbours": {"Li1": "4 Ag at 2.86 Å, 4 Au at 2.89 Å and 4 In at 3.12 Å", "Li2": "4 Au at 2.67 Å, 4 Ag at 2.70 Å and 4 Al at 3.12 Å", "Ag": "4 Li (2 at 2.70 and 2 at 2.86 Å), 2 Al at 2.70 Å, 2 In at 2.86 Å and 5 Au (1 at 3.06 and 4 at 3.12 Å)", "Au": "4 Li (2 at 2.67 and 2 at 2.89 Å), 2 Al at 2.67 Å, 2 In at 2.89 Å and 5 Ag (1 at 3.06 and 4 at 3.12 Å)", "In": "4 Ag at 2.86 Å, 4 Au at 2.89 Å and 4 Li at 3.12 Å", "Al": "4 Au at 2.67 Å, 4 Ag at 2.70 Å and 4 Li at 3.12 Å"}, "lowest_mixture_of_other_formulas": [{"formula": "LiAu2Al2", "space_group": "P-3m1", "share_of_atoms": 0.312, "formation_energy_eV_per_atom": -0.549, "structure_is_from": "our own calculations"}, {"formula": "Li2AuIn", "space_group": "F-43m", "share_of_atoms": 0.25, "formation_energy_eV_per_atom": -0.522, "structure_is_from": "the Materials Project"}, {"formula": "Ag", "share_of_atoms": 0.25}, {"formula": "LiAuIn", "space_group": "P6_3/mmc", "share_of_atoms": 0.188, "formation_energy_eV_per_atom": -0.489, "structure_is_from": "Alexandria"}], "energy_above_that_mixture_meV_per_atom": 3}, "structure": {"cell": {"a": 4.415, "c": 6.739}, "sites": [["Li", "1a", 0, 0, 0], ["Li", "1c", 0.5, 0.5, 0.5], ["Ag", "2g", 0, 0.5, 0.2687], ["Au", "2g", 0, 0.5, 0.7228], ["In", "1b", 0.5, 0.5, 0], ["Al", "1d", 0, 0, 0.5]], "relaxed_in": "r²SCAN", "before_relaxation": {"source": "a calculated one from the Open Quantum Materials Database", "space_group": "P-4m2", "cell": {"a": 4.487, "c": 6.697}, "sites": [["Li", "1a", 0, 0, 0], ["Li", "1c", 0.5, 0.5, 0.5], ["Ag", "2g", 0, 0.5, 0.2679], ["Au", "2g", 0, 0.5, 0.7233], ["In", "1b", 0.5, 0.5, 0], ["Al", "1d", 0, 0, 0.5]]}}, "notes_on_the_results": {"notes": ["The formation energy is relative to bcc Li, fcc Ag, fcc Au, tetragonal In and fcc Al.", "No lower state came from starting with parallel spins."]}, "run_times": {"relaxation_and_ground_state": ["The learned potential PET-MAD, first guess at the structure, which DFT may not use (8 atoms): 12 s on 4 vCPUs (AMD EPYC).", "r²SCAN single point, 5 runs (8 atoms): from 10 s (64 k-points, spin-polarised) to 21 s (640 k-points) on 4 vCPUs (Intel Xeon), summing to 71 s.", "r²SCAN relaxation (8 atoms, 294 k-points, 6 steps): 21 s on 4 vCPUs (Intel Xeon).", "r²SCAN relaxation (8 atoms, 640 k-points, 5 steps): 17 s on 16 vCPUs (Intel Xeon).", "r²SCAN single point with band energies (8 atoms, 384 k-points, bands at 160 k-points): 26 s on 4 vCPUs (Intel Xeon).", "r²SCAN single point with density of states (8 atoms, 245 k-points, 1,960-point k-mesh for the density of states): 21 s on 4 vCPUs (Intel Xeon).", "r²SCAN+SOC single point with density of states (8 atoms, 245 k-points, 1,960-point k-mesh for the density of states): 44 s on 16 vCPUs (Intel Xeon).", "Together these used 26 vCPU-minutes."]}}